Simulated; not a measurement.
{"material": "amorphous Ge₄₅Te₅₅", "family": "selector and phase-change alloys", "design": {"base": "Ge", "second": "Te", "second_percent": 55, "third": null, "third_percent": 0, "fourth": null, "fourth_percent": 0}, "nominal_atomic_percent": {"Ge": 45.0, "Te": 55.0}, "method": "A learned potential (a NEP) cooled 6 melts of about 100 atoms (starting temperature 1200 K) at 0.7 to 6.3 K/ps, under 0.3 GPa, and another, PET-MAD, annealed them. r²SCAN+rVV10 then relaxed each glass's atoms and volume at 0 K. The melts were cooled under a load, which was chosen to bring six trial glasses near their measured densities. So fast a quench leaves more disorder than a real glass has, and the composition may really crystallise or unmix. The cells were relaxed in r²SCAN+rVV10 at one k-point, without spin, first by VASP and then more tightly by our DFT code, which moved a cell's atoms by up to 1.00 Å. The density, the neighbours, the spectrum and HSE06's levels are our DFT code's, of the cells as it left them. The moduli, the formation energy and any dielectric constant are VASP's, of the cells as VASP had left them. A cell counts as relaxed if no force is over 0.15 eV/Å. A learned potential proposes how the ions follow a strain or a field, and directions in which it slides are pinned. That can leave one cell's modulus a fifth too high. The moduli are Voigt's averages, an upper bound. Neighbours are counted within 0.4 Å of the sum of their covalent radii but not across four-membered rings, and their means are over the atoms. The mean bond length averages each kind of bond's median. The formation energy is from the elements' crystals and molecules, whose runs had their own cutoff and k-meshes, with no correction. The electrons' responses are plain r²SCAN's. The spectrum is our DFT code's, of independent electrons on a 2×2×2 mesh, with the empty bands raised by HSE06's shift. Tauc's line is fitted where α is 100,000 to 400,000 per cm. The index is at 1550 nm, from that spectrum alone. The index leaves out the defects' absorption, below the Tauc gap or under 0.25 eV in r²SCAN. A nearly gapless cell's index can be a fifth from the others'. The gap between a cell's HSE06 levels is left out where its gap at Γ in r²SCAN+rVV10 is under 0.25 eV, as such a cell may have a lower state with spin. In plain r²SCAN the mean gap of the cells whose HSE06 gaps are given is 0.28 eV at Γ, but 0.04 eV on the spectrum's mesh, so a gap at Γ can overstate a cell's band gap.", "check_against_measurements": {"summary": "Against measurements on chalcogenide films and glasses, this method's mean error, and its root-mean-square error in a change, were: density 3% low and 4% (32 cases, and 1 with no value); Young's modulus 14% low and 20% (32 cases); index 7% high and 11% (18 cases); dielectric constant κ 4% high and 24% (8 cases, and 2 with no value); Tauc gap 22% low and 29% (27 cases). Over amorphous materials of all sorts, they were 1% high and 2% for 50 bond lengths, and 1% high and 13% for 53 coordination numbers. Between like materials the Tauc gap did no better than predicting no change. There were too few cases to judge dielectric constant κ. No formation energy or thermal conductivity was compared. The check didn't have our DFT code's relaxation, spectra and levels, so the errors with those are untested.", "properties": {"density": {"bar": "met", "least_change_taken_as_resolved": "10%"}, "Young's modulus": {"bar": "missed, with an error in a change of 20%, against a bar of 13% and 44% for predicting no change", "least_change_taken_as_resolved": "22%"}, "refractive index": {"bar": "missed, with an error in a change of 11%, against a bar of 3.5% and 22% for predicting no change", "least_change_taken_as_resolved": "13%"}, "mean bond length": {"bar": "missed, with an error in a change of 2.7% among films, against a bar of 2% and 22% for predicting no change", "least_change_taken_as_resolved": "4%"}, "mean coordination number": {"bar": "missed, with an error in a change of 13% (15% among films), against a bar of 10% and 69% for predicting no change", "least_change_taken_as_resolved": "17%"}}, "failed": {"Tauc gap, between like materials": "an error in a change of 29%, against a bar of 9% and 24% for predicting no change"}}, "density_g_per_cm3": {"mean": 5.552, "standard_error": 0.015, "cells": 6}, "youngs_modulus_gpa": null, "refractive_index": {"mean": 4.841, "standard_error": 0.063, "cells": 6}, "mean_coordination": {"mean": 2.92, "standard_error": 0.014, "cells": 6}, "mean_bond_length_angstrom": {"mean": 2.721, "standard_error": 0.008, "cells": 6}, "formation_energy_ev_per_atom": {"mean": 0.061, "standard_error": 0.003, "cells": 6}, "reuss_lower_bound_on_youngs_modulus_gpa": null, "neighbours": {"Ge": {"Ge": {"number": 0.526, "median_distance_angstrom": 2.573}, "Te": {"number": 2.919, "median_distance_angstrom": 2.73}}, "Te": {"Ge": {"number": 2.388, "median_distance_angstrom": 2.73}, "Te": {"number": 0.103, "median_distance_angstrom": 2.916}}}, "each_cells_hse06_gap_between_levels_at_gamma_ev": [null, null, 0.353, null, 0.513, null], "hse06_shift_of_the_spectrum_ev": 0.222, "each_cells_refractive_index": [4.782, 5.006, 4.646, 4.735, 4.887, 5.027], "notes_on_the_results": {"why_null": "Values of youngs_modulus_gpa and reuss_lower_bound_on_youngs_modulus_gpa that aren't known to be sound are left out.", "remarks": ["4 of the 6 melts showed Bragg peaks at first, and ended amorphous only when cooled again, faster.", "Cell 1 gave no response to a field. As VASP had left it, its gap in r²SCAN is under 0.25 eV, which is too narrow for a finite field.", "Cell 2 gave no response to a field. As VASP had left it, its gap in r²SCAN is under 0.25 eV, which is too narrow for a finite field.", "Cell 3 gave no response to a field. As VASP had left it, its gap in r²SCAN is under 0.25 eV, which is too narrow for a finite field.", "Cell 4 gave no response to a field. As VASP had left it, its gap in r²SCAN is under 0.25 eV, which is too narrow for a finite field.", "HSE06's highest filled and lowest empty levels at Γ may be a defect's.", "HSE06's shift is how much further apart it puts the six levels on each side of the gap, on average, than r²SCAN does.", "No Tauc gap is given, since the fitted line ends below the cells' lowest transitions.", "The cells that have a spectrum have a mean density of 5.552 g/cm³.", "These cells' mean spectrum absorbs at the index's wavelength (α is about 100,000 cm⁻¹), so that figure is the real part."]}, "run_times": ["melt and quench on a learned NEP in LAMMPS, and an anneal on PET-MAD-S 1.6, 6 runs (100 atoms): 1,172 to 1,862 s each on 4 vCPUs (AMD EPYC).", "r²SCAN+rVV10 relaxation in our DFT code, 6 runs (100 atoms): 55 to 190 s each on 8 vCPUs (AMD EPYC).", "r²SCAN optical spectrum and HSE06 levels in our DFT code, 6 runs (100 atoms): 112 to 236 s each on 16 vCPUs (AMD EPYC)."]}